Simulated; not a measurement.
{"property": "binding of a point defect to a dislocation", "host": "SiC", "host_structure": "zinc-blende", "dislocation": "perfect screw dislocation", "burgers_vector": "1/2⟨110⟩, 3.08 Å long", "line": "⟨110⟩", "form": "glide set, reconstructed with a double period, which in r²SCAN lies 0.05 eV/Å above the lowest form found", "defect": "Ni in place of Si", "series": ["Substitutes for Si, and its vacancy, at the perfect screw dislocation (glide set) in 3C-SiC, by defect", "Ni in place of Si at the dislocations of 3C-SiC, by dislocation"], "definition": "The defect's energy in the perfect crystal less that at its best place found at the core, each over the same cell without it, so that a positive value means attraction. The defect is defined by the atoms added and removed, and may take any shape. The main value has the Fermi level at the middle of each method's own gap, and on each side the charge that HSE06 makes stable there, among those found. The cores' own bands keep their filling.", "cell": "A periodic cell of 576 atoms, 12.3 Å long along the line, has two straight dislocations of opposite sign. Each lies 15 Å from the nearest other, and the cell was strained to cancel its mean stress, except along the line. They were begun undissociated, and the cell is too small for widely split partials. One dislocation takes the defect.", "method": "Plane-wave PAW DFT in our DFT code, at 0 K, with no vibrations or spin–orbit coupling. Every run has a cutoff of 330 eV (the middle of its fade, and below the program's default for many elements) and Gaussian smearing of 0.01 eV. r²SCAN relaxed the structures, at its own lattice. The values in HSE06 and a dielectric-dependent r²SCAN hybrid (15.3% exact exchange, which is 1/ε∞ in r²SCAN) are single points on those. Each supercell's energy follows our DFT code's search for lower electronic states, magnetic ones included. The reference is a perfect supercell of 576 atoms with the same length along the line. Forces are under 0.02 eV/Å, at the k-point (¼, ¼, ¼). Charged cells have Kumagai and Oba's correction, with r²SCAN's static permittivity (a mean of 9.8), and the two cells are aligned by the potential at the atoms farthest from the cores. A charge counts only where our own test finds its carriers bound to the defect, and not spread through the cell or along a core. A carrier that only a hybrid's own relaxation would trap is missed.", "search": "At the core the learned potential PET-OMat made 62 relaxations, from unlike sites and from random leaps. At each charge of the main search another learned potential relaxed 41 starts. DFT relaxed 22 structures: the lowest of those and some sites picked for their strain or bonding, and at other charges its own lowest and some with a bond opened. The perfect crystal was searched likewise, with 5 in DFT.", "known_errors": "This kind of calculation missed its small check against measurements. In Si, r²SCAN binds neutral O 44% and neutral B 90% more strongly than measured, and neutral Au 53% more weakly, though measurements average over sites. A weaker check of sites, mostly against images of nitride alloys, passed with 9 of 10: in eight cases in GaN, AlN and diamond (four from one experiment) r²SCAN puts the solute on the observed side of the core, as its size alone would, and in GaN it picks the dislocation that gathers more Al, but not the one that gathers more Mg. Binding energies in other hosts, and the charge levels, are unchecked. In 15 repeats, a cell with 1.8 times the atoms changed r²SCAN's binding by 0.025 eV (3%) on average, and by up to 0.08 eV (20%) for a charged dopant in GaAs. In 5, a longer line changed it by 0.016 eV (1%) on average. In 29 random cases, two searches from different seeds, one twice as wide and neither with exchanges of atoms, gave main values within 0.05 eV in 25. For a vacancy and an interstitial in SiC they differed by 0.6 and 0.7 eV (19 and 66%). In 6 cases the energy at some charge differed by over 0.1 eV, so the other charges and the levels are less sure. On 67 bindings in 14 semiconductors, r²SCAN in VASP differed by 0.024 eV (2%) on average, and at most by 0.18 eV (43%), for Cu in InP. That leaves out five in which VASP ended in another spin state, and those in which it gave no value. In 58 tests of r²SCAN, PBEsol and RPBE on small cells, these settings gave forces within 0.5% of those at 600 eV with the default cores.", "charge": {"at_the_core": 0, "in_the_perfect_crystal": -1}, "binding_energy_eV": {"r²SCAN": 2.0, "HSE06": 1.86, "dielectric-dependent r²SCAN hybrid": 1.72}, "agreement": "All find attraction. They span 0.28 eV, or 15% of their mean size.", "by_charge": {"+2": {"r²SCAN at the core": "3 C at 1.76–1.93 Å, 0.0 μB", "r²SCAN in the perfect crystal": "4 C at 1.91 Å, 0.0 μB", "binding_eV": {"r²SCAN": 2.12, "HSE06": 2.75}}, "+1": {"r²SCAN at the core": "3 C at 1.83–1.96 Å, 1.0 μB", "r²SCAN in the perfect crystal": "4 C at 1.93 Å, 1.0 μB", "binding_eV": {"r²SCAN": 1.84, "HSE06": 2.16}}, "0": {"r²SCAN at the core": "4 C at 1.97–2.03 Å, 0.0 μB", "r²SCAN in the perfect crystal": "4 C at 1.95 Å, 2.0 μB", "binding_eV": {"r²SCAN": 2.0, "HSE06": 2.05}}, "−1": {"r²SCAN at the core": "4 C at 1.97–2.09 Å, 1.0 μB", "r²SCAN in the perfect crystal": "4 C at 1.98 Å, 3.0 μB", "binding_eV": {"r²SCAN": 1.64, "HSE06": 1.59}}, "−2": {"r²SCAN at the core": "3 C + 1 Si at 1.90–2.35 Å, 0.0 μB, but not stable while the clean core is neutral, so the core itself may hold these carriers", "r²SCAN in the perfect crystal": "4 C at 1.98–1.99 Å, 2.0 μB, and metastable, as freeing carriers to a band gains 0.41 eV"}}, "charge_levels": {"about": "Transitions between the charges that count, in eV above the perfect crystal's valence edge, so with no shallow, hydrogen-like ones. HSE06 has only the charges that r²SCAN makes stable, or nearly so, in or near its gap, at the core or in the crystal. The core's are given only within the window in which the clean core stays neutral, as judged by the clean array's bands and by opening a bond to trap two carriers.", "r²SCAN": {"crystal's_gap": 1.72, "in_the_perfect_crystal": {"+2/+1": 0.03, "+1/0": 0.41, "0/−1": 0.86}, "window": [0.28, 1.72], "at_the_core": {"0/−1": 1.22}, "binding_eV_with_the_Fermi_level_at_the_window's_ends": [1.87, 1.64]}, "HSE06": {"crystal's_gap": 2.23, "in_the_perfect_crystal": {"+2/+1": 0.06, "+1/0": 0.5, "0/−1": 0.92}, "window": [0.49, 2.23], "at_the_core": {"+2/0": 0.63, "0/−1": 1.38}, "binding_eV_with_the_Fermi_level_at_the_window's_ends": [2.32, 1.59]}}, "by_place": {"about": "r²SCAN's binding at each unlike place that it relaxed, with the charge 0 there and in the perfect crystal.", "columns": ["x from the core's middle (Å)", "y", "the clean site's volume (% over the crystal's)", "nearest atoms", "binding (eV)"], "rows": [[2.0, 0.4, 9.0, "4 C at 1.97–2.03 Å, with 0 μB, for 2 in the crystal", 2.0], [0.4, -2.0, 9.2, "4 C at 1.97–2.03 Å, with 0 μB, for 2 in the crystal", 1.93], [-0.8, 0.6, 18.1, "3 C at 1.87–1.97 Å, with 0 μB, for 2 in the crystal", 1.48], [-0.8, 0.6, 17.9, "3 C at 1.88–1.99 Å", 1.39], [1.0, 2.8, 2.7, "4 C at 1.89–2.08 Å, with 0 μB, for 2 in the crystal", 1.21], [-3.3, 0.5, -2.3, "4 C at 1.94–1.96 Å, with 0 μB, for 2 in the crystal", 0.77], [7.5, -7.1, 0.3, "4 C at 1.95–1.96 Å", 0.08, "between the dislocations"]]}, "structures_in_r²SCAN": {"about": "Of the main states. Atoms are given in Å from the guest, with z along the line, and at the core y normal to {111}. The crystal's nearest neighbours are 1.89 Å apart. A Löwdin charge depends on its basis, and suits only a comparison of the two places.", "clean_core": {"period_ang": 6.16, "in_6.16_ang_of_line": {"rings_of_3_4_5_or_7_atoms": {"5": 4, "7": 8}, "atoms_without_their_four_usual_neighbours": {"C bonded to 1 C and 3 Si": 2, "Si bonded to 3 C and 1 Si": 2}}, "shortest_and_longest_bonds_ang": {"Si–C": [1.82, 2.04], "C–C": [1.68, 1.68], "Si–Si": [2.52, 2.52]}, "least_and_greatest_bond_angle_deg": [89, 128]}, "at_the_core": {"ang_from_the_core's_middle": 2.0, "clean_site's_Voronoi_volume_percent_over_the_crystal's": 9.0, "clean_site's_neighbours": {"C": 4}, "electron's_potential_energy_at_the_clean_site_over_the_far_atoms'_eV": -0.34, "nearest_atoms": "4 C at 1.97–2.03 Å", "ang_off_its_site": 0.16, "host_atoms_that_moved_over_0.3_bonds": 0, "Lowdin_charge_e": 0.91, "moment_added_to_the_cell_muB": 0.0, "atoms": ["Ni 0.00 0.00 0.00", "C 1.01 -0.50 1.61", "C 1.10 -0.68 -1.54", "C -1.51 -0.74 -1.12", "C 0.05 1.93 0.64", "Si -2.68 0.19 0.02", "Si -0.88 2.51 -0.85", "Si 1.06 -2.40 1.26", "Si 0.17 0.02 -2.94", "Si -1.58 -2.54 -0.63", "Si 2.79 0.04 -1.38", "C 0.05 1.90 -2.52", "Si 1.82 2.55 0.47", "C -1.50 -0.74 -2.70", "Si 0.21 0.08 3.25", "Si 2.80 0.09 1.68", "C -0.71 -3.01 1.06", "Si 1.10 -2.54 -1.79", "C -2.69 2.01 -0.47"]}, "in_the_perfect_crystal": {"nearest_atoms": "4 C at 1.98 Å", "ang_off_its_site": 0.0, "host_atoms_that_moved_over_0.3_bonds": 0, "Lowdin_charge_e": 1.12, "moment_added_to_the_cell_muB": 3.0, "guest's_Hirshfeld_moment_muB": 1.56, "charge_correction_eV": 0.09, "atoms": ["Ni 0.00 0.00 0.00", "C 0.93 -0.66 -1.61", "C 0.93 -0.66 1.61", "C -1.86 -0.66 0.00", "C 0.00 1.98 0.00", "Si 0.01 0.00 -3.07", "Si 0.01 0.00 3.07", "Si -1.78 -2.50 0.00", "Si 1.77 2.51 0.00", "Si -2.66 0.00 -1.53", "Si 0.89 -2.50 1.54", "Si 0.89 -2.50 -1.54", "Si -2.66 0.00 1.53", "Si 2.66 0.00 -1.54", "Si -0.88 2.51 -1.53", "Si -0.88 2.51 1.53", "Si 2.66 0.00 1.54"]}}, "run_times": ["r²SCAN relaxation of the host alone in the dipole's cell, with a search for lower electronic states, in our DFT code (576 atoms): 334 s on 16 vCPUs (AMD EPYC).", "a search of a defect's sites and shapes, with the learned potential PET-OMat, 2 runs (576 atoms): 169 to 450 s each on 16 vCPUs (AMD EPYC).", "r²SCAN relaxation of the defect in the dipole's cell, with a search for lower electronic states, in our DFT code, 22 runs (576 atoms): 31 to 116 s each on one H100.", "relaxations with a learned potential, and not DFT, 10 runs (576 atoms): 3 to 20 s each on one shared H100.", "r²SCAN relaxation of the host after the guest has left, in the dipole's cell, with a search for lower electronic states, in our DFT code (576 atoms): 19 s on one H100.", "HSE06 single point of the defect in the dipole's cell, with a search for lower electronic states, in our DFT code, 4 runs (576 atoms): 61 to 120 s each on one H100.", "HSE06 single point of the host alone in the dipole's cell, with a search for lower electronic states, in our DFT code (576 atoms): 31 s on one H100.", "r²SCAN relaxation of carriers that the clean core traps, in the dipole's cell, with a search for lower electronic states, in our DFT code, 4 runs (576 atoms): 308 to 1,838 s each on 16 vCPUs (AMD EPYC).", "HSE06 single point of carriers that the clean core traps, in the dipole's cell, with a search for lower electronic states, in our DFT code (576 atoms): 28 s on one H200.", "HSE06 single point of carriers that the clean core traps, in the dipole's cell, with a search for lower electronic states, in our DFT code (576 atoms): 31 s on one H100.", "dielectric-dependent r²SCAN hybrid single point of the defect in the dipole's cell, with a search for lower electronic states, in our DFT code (576 atoms): 154 s on one H100.", "dielectric-dependent r²SCAN hybrid single point of the host alone in the dipole's cell, with a search for lower electronic states, in our DFT code (576 atoms): 40 s on one H200.", "r²SCAN relaxation of the host alone in the perfect supercell, with a search for lower electronic states, in our DFT code (576 atoms): 245 s on 16 vCPUs (AMD EPYC).", "r²SCAN relaxation of the defect in the perfect supercell, with a search for lower electronic states, in our DFT code, 5 runs (576 atoms): 31 to 42 s each on one H100.", "HSE06 single point of the defect in the perfect supercell, with a search for lower electronic states, in our DFT code, 5 runs (576 atoms): 39 to 209 s each on one H100.", "HSE06 single point of the host alone in the perfect supercell, with a search for lower electronic states, in our DFT code (576 atoms): 29 s on one H200.", "dielectric-dependent r²SCAN hybrid single point of the defect in the perfect supercell, with a search for lower electronic states, in our DFT code (576 atoms): 48 s on one H100.", "dielectric-dependent r²SCAN hybrid single point of the host alone in the perfect supercell, with a search for lower electronic states, in our DFT code (576 atoms): 36 s on one H200."]}